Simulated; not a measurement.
{"material": "amorphous SiO₂/largely crystalline HfO₂ with an oxide layer of 75% V and 25% Ge", "family": "dipole layers between amorphous silica and largely crystalline hafnia", "design": {"dopant": "Ge", "codopant": "V", "share": 75}, "added_cations_1e14_per_cm2": {"Ge": 1.81, "V": 5.44}, "method": "Learned potentials made this structure. NEP89 quenched the two films, and PET-MAD relaxed them, and then, with every mass set to 25 u, melted the middle of the stack at 5000 K, held it at 3200 K for 4.5 ps, cooled it to 1400 K in 9 ps and then to 100 K, and relaxed it. r²SCAN at 500 eV (PAW, Γ point, dipole correction) then relaxed it for up to 12 steps, towards 0.12 eV/Å. Atoms tagged 0 stayed where the potentials put them, and those tagged 2 moved as one body. The undoped stacks' and crystalline oxides' values were calculated beforehand in the DFT code, with the same PAW files. A threshold shift is the vacuum step of a blank, which is the same stack with a layer of HfO₂, less this stack's.", "check_against_measurements": "This method missed its check: for six elements, differences between mean shifts were 0.32 V off, where 0.25 was allowed and predicting no change gives 0.44. That supports a large change's direction, and not its size. The other quantities are unchecked. No measured shift was compared for Ge. No measured shift was compared for V.", "limits": "There is no silicon channel, gate metal or fixed charge, and the layer was put at the interface by hand. The potentials have no explicit long-range electrostatics. PET-MAD's energies favour large dipoles more than r²SCAN's do, so it probably exaggerates differences between layers. The slab's free faces can set its gap. The melt's height is fixed by an assumed volume for each oxide, which the added thickness mostly repeats.", "note": "This is one small glass. Its step scatters from glass to glass by 0.6 to 1.2 V, depending on the layer, so only the mean of many is a prediction. A state's shares are as the DFT code divides it among the atoms, and another division would give other shares.", "zero_of_the_shifts": "The blank only adds HfO₂ to HfO₂, which should shift nothing, yet its vacuum step lies 0.26 ± 0.05 V from that of the stack with no layer, for an unknown cause. So the zero of these shifts is unsure by about that much, and those from the blank were mostly more negative than the measured ones.", "threshold_shift_of_all_cells_V": {"mean": -0.283, "standard_error": 0.065, "cells": 126, "mean_from_the_stack_with_no_layer": -0.012}, "r2SCAN": {"vacuum_step_hafnia_less_silica_eV": -1.638, "slab_gap_eV": 2.02, "highest_filled_state_shares": {"O": 0.95, "Si": 0.0, "Hf": 0.05, "V": 0.0, "Ge": 0.0}, "lowest_empty_state_shares": {"O": 0.23, "Si": 0.0, "Hf": 0.03, "V": 0.74, "Ge": 0.0}, "threshold_shift_V": 0.242, "largest_force_left_eV_per_angstrom": 0.12, "dopants": {"Ge": {"effective_coordination_number": 3.88, "oxygen_bond_angstrom": 1.757, "share_of_its_oxygens_on_Si": 0.25, "share_of_its_oxygens_on_Hf": 0.88}, "V": {"effective_coordination_number": 3.71, "oxygen_bond_angstrom": 1.717, "share_of_its_oxygens_on_Si": 0.33, "share_of_its_oxygens_on_Hf": 0.58}}, "Si_O_Si_bridges": 40, "oxygens_on_one_Si": 16, "O_O_bonds": 0}, "structure_from_the_learned_potentials": {"cell_angstrom": [10.5, 10.5, 30.0], "elements": "O O Si O Si O O O O O Si Si O O O O O O O Si O O Si O O O O O Si O O O O Si O Si O Si O O Si O O O Si O O O Si O Si Si Si Si Si O O O O O O O O O Si Si Si Si O Si O Si O O O Hf O O O O O O O Hf Hf O O O O O Hf Hf O O O O O O Hf Hf O O Hf O Hf O O Hf Hf O Hf Hf O O Hf O Hf O O Hf O O O O O O Hf O Hf O O Hf O O O Hf O Hf Hf O O Hf Hf O V O O O O O O V O V O O Ge O O O O V O O Ge V O O O V O", "tags": "111011001000011111000100110010101011101010011011010000000011000001111111212212121112222111212211112111111221122112221222212122221122111211222112111111111111111111111111111", "positions_angstrom": [[1.99, 2.678, 12.957], [0.109, 4.707, 9.93], [1.356, 0.72, 9.411], [2.556, 7.418, 8.788], [2.976, 2.415, 11.674], [6.003, 7.087, 12.28], [2.048, 0.667, 7.961], [3.734, 3.728, 6.028], [1.366, 9.663, 9.883], [0.396, 8.59, 7.744], [4.088, 7.032, 8.438], [5.14, 9.681, 6.909], [4.251, 5.845, 7.351], [3.702, 3.809, 11.189], [4.058, 1.399, 12.341], [5.262, 4.351, 16.536], [0.305, 7.306, 10.082], [2.117, 5.895, 11.441], [7.866, 5.01, 7.639], [4.957, 4.532, 6.712], [5.914, 10.472, 8.111], [8.139, 0.03, 9.525], [1.022, 4.642, 8.602], [4.654, 8.32, 7.648], [8.755, 2.35, 10.856], [6.324, 2.038, 11.409], [7.579, 8.41, 7.939], [7.849, 2.363, 8.378], [9.006, 3.825, 18.603], [9.134, 9.117, 5.867], [4.73, 4.986, 13.886], [1.551, 3.405, 7.69], [7.092, 4.214, 10.034], [1.189, 8.236, 9.092], [6.846, 8.73, 16.656], [6.817, 4.577, 16.762], [3.918, 8.708, 11.493], [7.139, 3.821, 8.458], [6.224, 1.734, 14.026], [9.204, 5.132, 5.496], [1.946, 2.142, 14.481], [6.347, 9.361, 5.834], [3.873, 10.435, 6.236], [2.515, 4.898, 9.158], [5.632, 1.169, 12.562], [7.524, 7.031, 5.752], [8.257, 6.676, 14.137], [5.793, 6.84, 15.07], [2.306, 0.413, 6.378], [2.165, 1.678, 10.467], [7.704, 5.474, 6.09], [7.001, 9.549, 8.934], [0.225, 5.644, 5.883], [2.143, 3.384, 6.148], [7.676, 8.526, 6.314], [5.615, 3.677, 7.929], [6.231, 4.824, 5.684], [2.024, 1.841, 5.644], [4.475, 6.277, 9.909], [10.361, 1.316, 9.149], [0.423, 7.21, 5.427], [0.58, 5.734, 7.477], [1.295, 9.807, 5.712], [1.266, 4.502, 5.319], [0.193, 8.676, 6.152], [3.296, 5.251, 10.499], [0.549, 5.962, 10.951], [8.79, 1.514, 9.456], [7.489, 4.102, 15.335], [6.03, 7.337, 16.598], [7.469, 4.077, 12.62], [7.44, 3.219, 11.269], [9.134, 6.863, 22.847], [3.761, 3.004, 20.475], [7.384, 9.615, 24.62], [5.637, 8.326, 24.24], [1.314, 0.66, 14.721], [2.138, 4.343, 22.657], [5.608, 5.339, 19.05], [3.888, 1.933, 24.679], [5.584, 0.067, 18.954], [8.955, 5.211, 19.326], [0.253, 1.035, 17.739], [9.14, 3.084, 24.245], [0.386, 0.499, 23.146], [5.642, 4.334, 22.66], [0.39, 1.933, 24.674], [2.966, 4.691, 16.104], [0.734, 5.757, 20.8], [5.175, 1.977, 17.439], [9.135, 8.327, 24.239], [7.397, 6.527, 19.486], [3.881, 9.617, 24.614], [7.385, 7.175, 24.667], [3.9, 5.543, 20.988], [2.393, 0.251, 19.086], [7.117, 5.414, 21.096], [10.078, 3.736, 17.444], [7.386, 5.744, 23.14], [8.97, 9.333, 20.485], [7.418, 0.132, 21.001], [7.495, 8.055, 20.901], [5.752, 9.324, 20.574], [9.05, 1.871, 14.257], [7.056, 1.439, 18.529], [3.883, 7.177, 24.666], [3.886, 4.372, 24.612], [2.175, 4.281, 20.536], [0.987, 4.795, 16.521], [0.381, 9.618, 24.611], [3.884, 5.746, 23.14], [4.085, 6.782, 19.177], [8.788, 7.942, 18.658], [7.39, 1.931, 24.681], [3.886, 0.499, 23.152], [0.388, 4.374, 24.608], [6.638, 5.708, 13.478], [5.64, 9.585, 22.662], [2.136, 6.865, 22.842], [5.64, 3.081, 24.247], [2.139, 1.613, 22.858], [7.789, 1.527, 16.407], [5.636, 6.859, 22.85], [3.018, 6.892, 14.558], [2.133, 9.589, 22.656], [9.138, 4.338, 22.657], [2.139, 3.085, 24.243], [5.639, 1.61, 22.865], [2.254, 9.372, 20.469], [0.357, 8.277, 20.338], [9.136, 1.614, 22.861], [7.387, 0.496, 23.153], [0.132, 0.304, 20.708], [6.174, 2.429, 19.947], [6.002, 10.102, 12.57], [2.135, 8.329, 24.236], [2.288, 7.895, 18.939], [3.998, 1.388, 19.292], [0.385, 5.748, 23.135], [7.39, 4.371, 24.615], [9.13, 9.588, 22.66], [5.544, 4.155, 20.646], [10.244, 0.965, 15.86], [0.386, 7.178, 24.662], [3.975, 3.0, 16.651], [8.374, 10.346, 18.632], [4.493, 7.03, 17.068], [0.996, 2.848, 19.982], [10.492, 8.161, 13.673], [7.481, 3.624, 17.904], [9.463, 9.639, 16.109], [4.052, 5.896, 15.188], [10.082, 5.843, 12.217], [7.604, 2.313, 14.902], [5.843, 7.863, 19.063], [3.457, 2.218, 15.184], [8.429, 9.072, 17.358], [0.319, 6.424, 17.819], [2.862, 2.76, 17.852], [7.128, 6.153, 17.152], [0.912, 2.984, 15.426], [0.918, 6.796, 19.316], [6.272, 8.753, 10.111], [3.953, 8.241, 20.673], [0.141, 1.498, 19.393], [5.481, 8.63, 11.67], [0.264, 5.782, 15.07], [3.995, 0.246, 21.037], [8.97, 2.338, 19.348], [9.947, 6.687, 13.785], [2.361, 5.435, 18.857]]}, "structure_after_r2SCAN": {"cell_angstrom": [10.5, 10.5, 30.0], "elements": "O O Si O Si O O O O O Si Si O O O O O O O Si O O Si O O O O O Si O O O O Si O Si O Si O O Si O O O Si O O O Si O Si Si Si Si Si O O O O O O O O O Si Si Si Si O Si O Si O O O Hf O O O O O O O Hf Hf O O O O O Hf Hf O O O O O O Hf Hf O O Hf O Hf O O Hf Hf O Hf Hf O O Hf O Hf O O Hf O O O O O O Hf O Hf O O Hf O O O Hf O Hf Hf O O Hf Hf O V O O O O O O V O V O O Ge O O O O V O O Ge V O O O V O", "tags": "111011001000011111000100110010101011101010011011010000000011000001111111212212121112222111212211112111111221122112221222212122221122111211222112111111111111111111111111111", "positions_angstrom": [[1.805, 2.741, 12.916], [0.114, 4.709, 9.94], [1.326, 0.721, 9.398], [2.556, 7.418, 8.788], [2.852, 2.453, 11.681], [5.933, 7.092, 12.248], [2.048, 0.667, 7.961], [3.734, 3.728, 6.028], [1.346, 9.669, 9.881], [0.396, 8.59, 7.744], [4.088, 7.032, 8.438], [5.14, 9.681, 6.909], [4.251, 5.845, 7.351], [3.636, 3.818, 11.209], [3.913, 1.423, 12.357], [4.962, 4.486, 16.494], [0.296, 7.309, 10.077], [2.104, 5.919, 11.431], [7.866, 5.01, 7.639], [4.957, 4.532, 6.712], [5.914, 10.472, 8.111], [8.133, 0.027, 9.532], [1.022, 4.642, 8.602], [4.654, 8.32, 7.648], [8.678, 2.334, 10.883], [6.222, 2.012, 11.401], [7.579, 8.41, 7.939], [7.849, 2.363, 8.378], [8.666, 3.964, 18.585], [9.134, 9.117, 5.867], [4.555, 5.028, 13.821], [1.551, 3.405, 7.69], [7.055, 4.196, 10.039], [1.189, 8.236, 9.092], [6.526, 8.848, 16.605], [6.51, 4.71, 16.742], [3.869, 8.69, 11.407], [7.139, 3.821, 8.458], [6.004, 1.787, 14.028], [9.204, 5.132, 5.496], [1.651, 2.267, 14.458], [6.347, 9.361, 5.834], [3.873, 10.435, 6.236], [2.512, 4.901, 9.151], [5.482, 1.183, 12.557], [7.524, 7.031, 5.752], [8.128, 6.66, 14.106], [5.581, 6.898, 15.009], [2.306, 0.413, 6.378], [2.096, 1.705, 10.452], [7.704, 5.474, 6.09], [7.001, 9.549, 8.934], [0.225, 5.644, 5.883], [2.143, 3.384, 6.148], [7.676, 8.526, 6.314], [5.615, 3.677, 7.929], [6.231, 4.824, 5.684], [2.024, 1.841, 5.644], [4.466, 6.271, 9.908], [10.333, 1.33, 9.146], [0.423, 7.21, 5.427], [0.58, 5.734, 7.477], [1.295, 9.807, 5.712], [1.266, 4.502, 5.319], [0.193, 8.676, 6.152], [3.276, 5.26, 10.497], [0.534, 5.975, 10.958], [8.767, 1.516, 9.471], [7.202, 4.252, 15.319], [5.721, 7.453, 16.523], [7.316, 4.046, 12.641], [7.346, 3.19, 11.278], [8.716, 7.06, 22.795], [3.343, 3.197, 20.463], [6.967, 9.813, 24.569], [5.219, 8.524, 24.189], [0.999, 0.796, 14.69], [1.721, 4.54, 22.605], [5.207, 5.502, 18.998], [3.47, 2.13, 24.628], [5.181, 0.233, 18.908], [8.561, 5.349, 19.311], [-0.111, 1.188, 17.7], [8.723, 3.282, 24.193], [-0.032, 0.696, 23.095], [5.224, 4.532, 22.608], [-0.028, 2.13, 24.622], [2.707, 4.798, 15.986], [0.357, 5.982, 20.715], [4.878, 2.112, 17.367], [8.717, 8.525, 24.188], [7.016, 6.69, 19.447], [3.464, 9.815, 24.563], [6.968, 7.373, 24.616], [3.482, 5.749, 20.908], [1.953, 0.514, 19.103], [6.701, 5.602, 21.053], [9.749, 3.906, 17.43], [6.968, 5.941, 23.089], [8.566, 9.527, 20.445], [7.009, 0.346, 20.917], [7.098, 8.251, 20.854], [5.348, 9.494, 20.522], [8.811, 2.036, 14.22], [6.691, 1.593, 18.531], [3.466, 7.375, 24.615], [3.468, 4.57, 24.561], [1.782, 4.492, 20.463], [0.766, 4.915, 16.602], [-0.036, 9.816, 24.56], [3.467, 5.944, 23.089], [3.696, 6.964, 19.085], [8.435, 8.086, 18.642], [6.972, 2.128, 24.63], [3.469, 0.696, 23.101], [-0.03, 4.571, 24.556], [6.496, 5.708, 13.474], [5.222, 9.783, 22.61], [1.719, 7.063, 22.791], [5.223, 3.279, 24.196], [1.721, 1.811, 22.807], [7.539, 1.691, 16.373], [5.218, 7.057, 22.799], [2.831, 6.974, 14.395], [1.716, 9.786, 22.605], [8.721, 4.536, 22.606], [1.721, 3.282, 24.191], [5.222, 1.808, 22.814], [1.854, 9.569, 20.426], [-0.041, 8.5, 20.284], [8.719, 1.811, 22.809], [6.97, 0.694, 23.102], [-0.253, 0.5, 20.704], [5.714, 2.605, 19.886], [5.862, 10.116, 12.589], [1.717, 8.527, 24.184], [1.886, 8.084, 18.872], [3.629, 1.601, 19.265], [-0.032, 5.946, 23.083], [6.973, 4.569, 24.564], [8.712, 9.786, 22.609], [5.127, 4.345, 20.6], [9.925, 1.075, 15.821], [-0.031, 7.375, 24.611], [3.688, 3.131, 16.588], [7.989, 10.482, 18.571], [4.178, 7.161, 16.966], [0.596, 3.069, 19.915], [10.257, 8.268, 13.656], [7.138, 3.753, 17.889], [9.152, 9.75, 16.08], [3.826, 5.97, 15.074], [10.094, 5.886, 12.254], [7.36, 2.458, 14.864], [5.451, 8.024, 19.019], [3.165, 2.296, 15.165], [8.101, 9.2, 17.319], [-0.089, 6.601, 17.77], [2.575, 2.963, 17.824], [6.804, 6.286, 17.144], [0.653, 3.142, 15.413], [0.492, 7.026, 19.249], [6.265, 8.778, 10.127], [3.548, 8.426, 20.595], [-0.181, 1.654, 19.353], [5.423, 8.643, 11.652], [0.152, 5.977, 15.147], [3.6, 0.429, 20.988], [8.617, 2.472, 19.322], [9.824, 6.759, 13.793], [1.96, 5.575, 18.709]]}, "run_times": ["melt and quench of 2 cells with the learned potential PET-MAD, 64 runs (171 atoms): 2,425 to 5,981 s each on 4 vCPUs (AMD EPYC, Intel Xeon).", "r²SCAN relaxation, 128 runs (171 atoms): 120 to 1,253 s each on 16 vCPUs (AMD EPYC, Intel Xeon).", "HSE06 single point, 4 runs (171 atoms): 640 to 1,909 s each on 16 vCPUs (AMD EPYC, Intel Xeon)."]}